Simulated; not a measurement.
{"formula": "ScNiSb", "space_group": "F-43m", "property": "electronic permittivity and Born charges", "method": {"name": "HSE06 perturbation theory, with the ions held, on the structure from r²SCAN", "program": "dft", "known_error": "In our tests of HSE06 on 19 crystals without moments, the electronic permittivity was typically 2% from the measured one, and at worst 35% too low."}, "notes": ["The indices and the reflectance, at normal incidence, hold well below the gap and above the vibrations, and the polarisability is by Clausius and Mossotti's relation.", "The structure's stability wasn't tested in HSE06.", "The values leave out spin–orbit coupling."], "caution": "Some of these results are doubtful; see the notes after them.", "values": {"electronic_permittivity": 15.3, "refractive_index": 3.91, "principal_refractive_indices": [3.909, 3.909, 3.909], "birefringence": 0.0, "reflectance_below_the_gap": 0.351, "electronic_polarisability_Å3_per_formula_unit": 11.1, "electronic_permittivity_tensor": [[15.3, 0, 0], [0, 15.3, 0], [0, 0, 15.3]], "born_charges_e": [{"site": "Sc", "mean": 2.33}, {"site": "Ni", "mean": -2.58}, {"site": "Sb", "mean": 0.25}]}, "structure": {"cell": {"a": 6.077}, "sites": [["Sc", "4a", 0, 0, 0], ["Ni", "4c", 0.25, 0.25, 0.25], ["Sb", "4b", 0.5, 0.5, 0.5]], "relaxed_in": "r²SCAN", "starting_structure": "a calculated one from the Materials Project"}, "ground_state": {"method": "r²SCAN", "program": "dft", "energy_above_hull_meV_per_atom": 0, "magnetic_order": "none"}, "notes_on_the_results": {"notes": ["Where the gap without exact exchange is narrow or closed, as it is here, HSE06's electronic permittivity can be far off.", "The remaining notes are on the crystal's structure and ground state.", "Without spin–orbit coupling, a narrow gap in r²SCAN of a compound of Sb, Te, Hg or Tl can be too wide as well as too narrow."]}, "run_times": {"this_property": ["HSE06 single point (3 atoms, 5×5×5 k-mesh): 8 s on 16 vCPUs (AMD EPYC).", "HSE06 DFPT permittivity and Born charges with their ground state (3 atoms, 5×5×5 k-mesh, 8×8×8 non-uniform k-mesh for the field's response in a reduced basis, 3×3×3 k-mesh for the exact exchange in that response): 71 s on 16 vCPUs (AMD EPYC).", "Together these used 21 vCPU-minutes."]}}